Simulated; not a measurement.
{"formula": "BaSm2Ti4O12", "space_group": "Pm", "property": "the electronic and static permittivities, Born charges and optical vibrations at Γ", "method": {"name": "the dielectric response, starting from the crystal as relaxed in revPBE+D3", "program": "Our DFT code and perhaps", "run_in": "revPBE+D3", "as_run": ["Our DFT code calculated the response to a field by perturbation theory in revPBE+D3, for the relaxed crystal."], "by_quantity": ["birefringence: revPBE+D3, of the electrons alone, at long wavelengths; in size", "refractive index: revPBE+D3, of the electrons alone, at long wavelengths"], "in_general": "Perturbation theory gives the electronic permittivity and, except in most magnets, the Born charges. Where it can't take the ground state's functional, another stands in. Harmonic vibrations give the ions' part. Against measurements, r²SCAN's electronic permittivity was typically 5% off (HSE06's 2%), at worst 31% high or 66% low, and the top frequency 3%. Across 120 crystals, r²SCAN's static permittivity was typically 4% off below 20, and 21% above. Our DFT code gives the electrons' response and force constants. A repeat uses VASP. Our own scripts take slopes where runs give only forces or Berry phases, impose symmetry and sum rules, find the modes, and apply Gonze and Lee's formulas.", "caveats": ["The real crystal is orthorhombic, with some Ba and some vacancies on the Sm sites at random. This is an ordered model of it.", "Our PAW files hold the 4f electrons of Sm in the core, as those of a trivalent ion, so its 4f moments and levels are left out unless a method treats that shell by name."]}, "values": {"electronic_permittivity": 5.99, "static_permittivity": null, "refractive_index": 2.447, "birefringence": 0.079, "lowest_optical_vibration_at_Γ_in_cm⁻¹": null, "highest_vibration_at_Γ_without_the_longitudinal_shift_in_cm⁻¹": null, "highest_vibration_at_Γ_with_the_longitudinal_shift_in_cm⁻¹": null}, "structure": {"cell": {"a": 12.192, "b": 7.619, "c": 22.503, "beta": 90.37}, "sites": [["Ba", "1a", 0.0011, 0, -0.0008], ["Ba", "1a", 0.1029, 0, 0.2688], ["Ba", "1a", 0.299, 0, 0.6432], ["Ba", "1a", 0.6155, 0, 0.1527], ["Ba", "1a", 0.8027, 0, 0.7593], ["Ba", "1b", 0.1161, 0.5, 0.2545], ["Ba", "1b", 0.3041, 0.5, 0.6321], ["Ba", "1b", 0.5992, 0.5, 0.1362], ["Ba", "1b", 0.7989, 0.5, 0.7491], ["Sm", "1a", 0.1157, 0, 0.8241], ["Sm", "1a", 0.2022, 0, 0.4543], ["Sm", "1a", 0.3005, 0, 0.0732], ["Sm", "1a", 0.4005, 0, 0.9057], ["Sm", "1a", 0.5143, 0, 0.4048], ["Sm", "1a", 0.6019, 0, 0.5706], ["Sm", "1a", 0.7097, 0, 0.9567], ["Sm", "1a", 0.786, 0, 0.3214], ["Sm", "1a", 0.9, 0, 0.4994], ["Sm", "1b", 0.0134, 0.5, 0.9948], ["Sm", "1b", 0.102, 0.5, 0.8253], ["Sm", "1b", 0.2094, 0.5, 0.4401], ["Sm", "1b", 0.2875, 0.5, 0.0766], ["Sm", "1b", 0.4068, 0.5, 0.8944], ["Sm", "1b", 0.613, 0.5, 0.5746], ["Sm", "1b", 0.707, 0.5, 0.9425], ["Sm", "1b", 0.7959, 0.5, 0.3257], ["Sm", "1b", 0.8958, 0.5, 0.49], ["Ti", "2c", 0.0005, 0.2493, 0.3851], ["Ti", "2c", 0.0431, 0.2495, 0.7077], ["Ti", "2c", 0.0833, 0.2507, 0.1176], ["Ti", "2c", 0.1048, 0.2552, 0.5539], ["Ti", "2c", 0.206, 0.2492, 0.9458], ["Ti", "2c", 0.3079, 0.2483, 0.3434], ["Ti", "2c", 0.32, 0.2457, 0.7828], ["Ti", "2c", 0.361, 0.248, 0.1905], ["Ti", "2c", 0.4056, 0.257, 0.5101], ["Ti", "2c", 0.5044, 0.2521, 0.0125], ["Ti", "2c", 0.5438, 0.2489, 0.6883], ["Ti", "2c", 0.5799, 0.2548, 0.2877], ["Ti", "2c", 0.6048, 0.2429, 0.8417], ["Ti", "2c", 0.6938, 0.261, 0.4488], ["Ti", "2c", 0.8029, 0.2564, 0.0587], ["Ti", "2c", 0.8204, 0.254, 0.6112], ["Ti", "2c", 0.861, 0.2534, 0.2116], ["Ti", "2c", 0.9035, 0.2499, 0.8816], ["O", "1a", 0.0306, 0, 0.4011], ["O", "1a", 0.0423, 0, 0.7275], ["O", "1a", 0.1007, 0, 0.098], ["O", "1a", 0.0753, 0, 0.5395], ["O", "1a", 0.2297, 0, 0.9701], ["O", "1a", 0.2657, 0, 0.3503], ["O", "1a", 0.2949, 0, 0.7701], ["O", "1a", 0.3908, 0, 0.1686], ["O", "1a", 0.4373, 0, 0.5013], ["O", "1a", 0.4608, 0, 1.007], ["O", "1a", 0.516, 0, 0.6738], ["O", "1a", 0.6119, 0, 0.2737], ["O", "1a", 0.6422, 0, 0.8438], ["O", "1a", 0.6807, 0, 0.4718], ["O", "1a", 0.8157, 0, 0.0532], ["O", "1a", 0.8041, 0, 0.5884], ["O", "1a", 0.8553, 0, 0.2216], ["O", "1a", 0.8718, 0, 0.8891], ["O", "1b", 0.0198, 0.5, 0.7223], ["O", "1b", 0.1122, 0.5, 0.125], ["O", "1b", 0.1354, 0.5, 0.5546], ["O", "1b", 0.1901, 0.5, 0.923], ["O", "1b", 0.3146, 0.5, 0.3469], ["O", "1b", 0.306, 0.5, 0.8071], ["O", "1b", 0.356, 0.5, 0.1756], ["O", "1b", 0.3639, 0.5, 0.5096], ["O", "1b", 0.5365, 0.5, -0.0046], ["O", "1b", 0.5445, 0.5, 0.6716], ["O", "1b", 0.5974, 0.5, 0.3047], ["O", "1b", 0.5803, 0.5, 0.8563], ["O", "1b", 0.7301, 0.5, 0.4266], ["O", "1b", 0.7652, 0.5, 0.0486], ["O", "1b", 0.7925, 0.5, 0.6249], ["O", "1b", 0.8933, 0.5, 0.2301], ["O", "1b", 0.9402, 0.5, 0.8962], ["O", "1b", 0.9585, 0.5, 0.3896], ["O", "2c", 0.0197, 0.2283, 0.1898], ["O", "2c", 0.0554, 0.2151, 0.916], ["O", "2c", 0.0752, 0.2883, 0.4685], ["O", "2c", 0.1261, 0.243, 0.6417], ["O", "2c", 0.1416, 0.2958, 0.3555], ["O", "2c", 0.1585, 0.305, 0.0245], ["O", "2c", 0.1622, 0.2697, 0.7657], ["O", "2c", 0.2429, 0.2329, 0.1321], ["O", "2c", 0.2523, 0.1858, 0.8676], ["O", "2c", 0.2553, 0.1958, 0.5411], ["O", "2c", 0.2763, 0.2375, 0.2554], ["O", "2c", 0.3218, 0.2345, 0.43], ["O", "2c", 0.3623, 0.289, 0.9647], ["O", "2c", 0.387, 0.2753, 0.7106], ["O", "2c", 0.4358, 0.2816, 0.0835], ["O", "2c", 0.4483, 0.2215, 0.8331], ["O", "2c", 0.4553, 0.1996, 0.3323], ["O", "2c", 0.4671, 0.2603, 0.5859], ["O", "2c", 0.5153, 0.2724, 0.212], ["O", "2c", 0.5452, 0.2898, 0.4712], ["O", "2c", 0.5787, 0.2127, 0.9283], ["O", "2c", 0.6275, 0.252, 0.7556], ["O", "2c", 0.6457, 0.202, 0.0423], ["O", "2c", 0.6606, 0.193, 0.3694], ["O", "2c", 0.6631, 0.2265, 0.6339], ["O", "2c", 0.7394, 0.2723, 0.2632], ["O", "2c", 0.7422, 0.31, 0.5287], ["O", "2c", 0.7577, 0.3073, 0.8567], ["O", "2c", 0.7784, 0.2661, 0.1435], ["O", "2c", 0.831, 0.2645, 0.9693], ["O", "2c", 0.8578, 0.2143, 0.4314], ["O", "2c", 0.8883, 0.2262, 0.6844], ["O", "2c", 0.9316, 0.2219, 0.3124], ["O", "2c", 0.944, 0.2793, 0.5622], ["O", "2c", 0.9581, 0.2929, 0.0674], ["O", "2c", 0.9602, 0.2467, 0.8069]], "relaxed_in": "revPBE+D3", "starting_structure": "a guess, made by putting Sm into the structure of BaNd2Ti4O12 from the Crystallography Open Database"}, "notes_on_the_results": {"notes": ["Our DFT code calculated the response to a field by perturbation theory in revPBE+D3, for the relaxed crystal.", "Electronic permittivity ε∞, with the ions held: 6.15 along b, and from 5.77 to 6.04 in the plane of a and c, with a mean of 5.99. Well below the gap and above the vibrations, the mean gives a refractive index of 2.447, and the birefringence is 0.079.", "Born charges in e, as means over directions, with their range over an element's sites: Ba +2.74 to +3.01, Sm +3.85 to +4.20, Ti +5.82 to +6.85, O −3.26 to −2.71.", "The run for the vibrations at Γ was stopped at our time limit, so neither they nor the static permittivity are given."]}, "run_times": {"this_calculation": ["Our DFT code, revPBE+D3 DFPT Γ-point phonons, permittivity and Born charges with their ground state, unfinished (171 atoms, 8 k-points): 15 h on 32 vCPUs (AMD EPYC).", "Our DFT code, revPBE+D3 DFPT permittivity and Born charges with their ground state (171 atoms, 8 k-points, 8-point k-mesh for the field's response in a reduced basis): 54 min on 32 vCPUs (AMD EPYC).", "Together these used 509 vCPU-hours."]}}